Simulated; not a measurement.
{"formula": "CaTcF6", "space_group": "P312", "property": "refractive index and optical absorption", "method": {"name": "r²SCAN by independent particles, moved to HSE06's gap, without excitons, local fields, phonons or spin–orbit coupling", "program": "dft", "known_error": "We have no test on magnets, and in our tests on 54 other crystals with direct gaps over 1.2 eV, it missed the refractive index measured below the gap by 3% on average."}, "notes": ["In a magnet one shift for all transitions is crude, and those within an ion's own shell, which colour many such crystals, are missing.", "The onsets share the error of HSE06's gap. In our one test on a magnet of a 4d or 5d metal HSE06's gap was about 2 eV wider than the measured one, and in 44 magnetic insulators of 3d metals it missed by 0.7 eV on average.", "The remaining notes are on the crystal's structure and ground state.", "r²SCAN can choose the wrong magnetic order, or give one to a crystal that really has none."], "caution": "The crystal's structure or ground state is in some doubt; see the notes after the results.", "values": {"refractive_index_at_long_wavelengths": 1.53, "electronic_permittivity": 2.36, "refractive_index_at_589_nm": 1.55, "refractive_index_at_589_nm_by_polarisation": {"across c": 1.54, "along c": 1.56}, "birefringence_at_long_wavelengths": 0.021, "birefringence_at_589_nm": 0.022, "abbe_number": 57, "onset_of_direct_absorption_at_1_per_μm_eV": 4.56, "onset_above_band_gap_eV": 0.03, "onset_of_direct_absorption_at_10_per_μm_eV": 7.53, "direct_absorption_at_589_nm_per_μm": 0, "efficiency_of_an_ideal_solar_cell_0.5_μm_thick_by_direct_absorption_percent": 0.0}, "structure": {"cell": {"a": 5.188, "c": 5.057}, "sites": [["Ca", "1a", 0, 0, 0], ["Tc", "1d", "1/3", "2/3", 0.5], ["F", "6l", 0.0349, 0.3623, 0.2727]], "relaxed_in": "r²SCAN", "starting_structure": "a calculated one from the Alexandria database"}, "ground_state": {"method": "r²SCAN", "program": "dft", "energy_above_hull_meV_per_atom": 6, "magnetic_order": "antiferromagnetic"}, "notes_on_the_results": {"notes": ["Every transition is moved up by 1.63 eV, which makes the least direct gap 4.53 eV, as in HSE06. That is also its band gap.", "The transition across r²SCAN's least direct gap is forbidden or nearly so: its Kane energy 2|p|²/m is under 0.01 eV. No transition at that point up to 3.0 eV higher has a mean Kane energy of 1 eV.", "Some polarisation reaches 1 per μm at 4.55 eV, and each has done so by 5.97 eV. But they don't all reach it at once until 6.95 eV. By axis, it is first reached at 5.97 eV across c and 4.55 eV along c.", "Up to 12 eV, the mean ε₂, smoothed by 0.1 eV, has peaks of 3.4 at 7.8 eV, 2.2 at 9.8 eV, 5.7 at 10.4 eV and 4.4 at 11.2 eV.", "The remaining notes are on the crystal's structure and ground state.", "The crystal lies 6 meV per atom above another structure of this formula, one built by analogy with a form of CaMnF₆, in space group R-3.", "Without a U, the gap in r²SCAN of a compound with moments on an open d shell can be several times too narrow."]}, "run_times": {"this_property": ["HSE06 single point (16 atoms, 32 k-points, spin-polarised): 45 s on 16 vCPUs (Intel Xeon).", "r²SCAN single point with independent-particle optics (16 atoms, 196 k-points, 137 bands, k·p interpolation between the k-points, spin-polarised): 41 s on 16 vCPUs (Intel Xeon).", "r²SCAN single point with independent-particle optics (16 atoms, 196 k-points, 1 k-point for the optics, 46 empty bands, spin-polarised): 52 s on 16 vCPUs (Intel Xeon).", "Together these used 37 vCPU-minutes."]}}